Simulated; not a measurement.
{"formula": "ThSi2", "space_group": "P6/mmm", "property": "relaxed structure and ground state", "method": {"name": "rVV10", "program": "VASP 6.6.1", "in_general": "The crystal is relaxed with density functional theory in VASP, a plane-wave PAW code, using rVV10, a nonlocal van der Waals functional, with spin. DFT starts from a learned potential's guess (PET-MAD or PET-OMat) where that lies near the starting structure, and from the starting structure too where the guess goes far. A few collinear magnetic orders are tried wherever a moment survives, and the relaxation keeps the starting symmetry unless such an order lowers it. All this is at 0 K, for perfectly ordered crystals, without zero-point energy, spin–orbit coupling or a Hubbard U. VASP gives the energies, forces and stresses, and our own optimiser moves the atoms and the cell, with the stress corrected for the finite cutoff.", "caveats": ["Real samples usually lack some of their Si. This is the ideal structure, with none missing."]}, "notes": ["Thorium has no stable isotope, so this crystal is radioactive."], "values": {"volume_Å3_per_atom": 20.95, "density_g_per_cm3": 7.61, "formation_energy_eV_per_atom": -0.503, "band_gap_eV": 0.0, "magnetic_order": "none"}, "structure": {"cell": {"a": 4.165, "c": 4.184}, "sites": [["Th", "1a", 0, 0, 0], ["Si", "2d", "1/3", "2/3", 0.5]], "relaxed_in": "rVV10", "starting_structure": "a measured one from the Crystallography Open Database", "before_relaxation": {"space_group": "P6/mmm", "cell": {"a": 4.136, "c": 4.126}, "sites": [["Th", "1a", 0, 0, 0], ["Si", "2d", "1/3", "2/3", 0.5]]}}, "measured": ["Measured at an unlisted temperature: a = 4.136 Å and c = 4.126 Å (Brown, Acta Crystallographica 14, 860, 1961; COD 2310354). The relaxed volume is 2.8% larger."], "notes_on_the_results": {"notes": ["Relaxed ThSi₂: space group P6/mmm, 3 atoms in the primitive cell, 20.95 Å³ per atom, 7.61 g/cm³", "Neighbours: Th has 12 Si at 3.19 Å. Si has 3 Si at 2.40 Å and 6 Th at 3.19 Å.", "Formation energy: −0.503 eV per atom, from fcc Th (space group Fm-3m) and Si (space group Fd-3m).", "Magnetism: no moments. No lower state came from starting with parallel spins.", "Band gap (rVV10): none, so it is a metal. The density of states at the Fermi level, averaged over about 0.1 eV, is 0.46 per eV per atom."]}, "run_times": {"this_calculation": ["VASP, rVV10 single point, 3 runs (3 atoms, light settings): from 11 s (5×5×5 k-mesh, spin-polarised) to 23 s (8×8×8 k-mesh, spin-polarised) on 16 vCPUs (AMD EPYC), summing to 48 s.", "The learned potential PET-OMat, finite-difference Hessian to precondition DFT's relaxation, 2 runs (3 atoms): 6 to 7 s each on 4 vCPUs (Intel Xeon).", "VASP, rVV10 relaxation, 2 runs (3 atoms, 4 steps): 53 s (392 k-points) and 98 s (13×13×13 k-mesh) on 16 vCPUs (Intel Xeon).", "VASP, rVV10 single point with band energies (3 atoms, 10×10×10 k-mesh, bands at 171 k-points): 49 s on 16 vCPUs (Intel Xeon).", "Together these used 67 vCPU-minutes."]}}